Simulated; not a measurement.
{"formula": "Cu2HgS", "space_group": "I-42d", "property": "refractive index and optical absorption", "method": {"name": "r²SCAN by independent particles, moved to HSE06's gap, without excitons, local fields, phonons or spin–orbit coupling", "program": "dft", "known_error": "In our tests on 54 crystals with direct gaps over 1.2 eV, it missed the refractive index measured below the gap by 3% on average, while Abbe numbers were about a quarter too high, and absorption near the edge was often only half the measured."}, "notes": ["If p, d or f levels of Hg form a band edge, spin–orbit coupling mixes them, which can brighten a weak or forbidden transition, though not one that parity forbids, and can shrink the spread between polarisations.", "The onsets share the error of HSE06's gap. In our tests on 80 compounds of Cu or Ag, HSE06 missed the measured gap by 0.35 eV on average, and was usually too narrow.", "Coordinates of k are in the reciprocal axes of the conventional cell.", "The remaining notes are on the crystal's structure and ground state.", "r²SCAN puts Cu's and Ag's filled d levels too high, so such a compound's gap is typically 0.6 to 1.1 eV too narrow, and can close."], "caution": "Some of these results are doubtful; see the notes after them.", "values": {"refractive_index_at_long_wavelengths": 3.23, "electronic_permittivity": 10.5, "refractive_index_at_589_nm": 4.06, "refractive_index_at_589_nm_by_polarisation": {"across c": 3.97, "along c": 4.24}, "birefringence_at_long_wavelengths": 0.007, "birefringence_at_589_nm": 0.266, "abbe_number": null, "onset_of_direct_absorption_at_1_per_μm_eV": 1.4, "onset_above_band_gap_eV": 0.01, "onset_of_direct_absorption_at_10_per_μm_eV": 1.98, "direct_absorption_at_589_nm_per_μm": 14, "efficiency_of_an_ideal_solar_cell_0.5_μm_thick_by_direct_absorption_percent": 32.7}, "structure": {"cell": {"a": 5.258, "c": 12.357}, "sites": [["Cu", "8d", 0.3635, 0.25, 0.125], ["Hg", "4a", 0, 0, 0], ["S", "4b", 0, 0, 0.5]], "relaxed_in": "r²SCAN", "starting_structure": "a calculated one from the Alexandria database"}, "ground_state": {"method": "r²SCAN", "program": "dft", "energy_above_hull_meV_per_atom": 74, "magnetic_order": "none"}, "notes_on_the_results": {"notes": ["Every transition is moved up by 0.46 eV, which makes the least direct gap 1.39 eV, as in HSE06. That is also its band gap.", "The transition across r²SCAN's least direct gap, at a point near k = (0.51, 0, 0), is weak: its Kane energy 2|p|²/m is 0.88 eV, as a mean over polarisations (1.3 across c and 0.00 along c). The first transition at that point whose mean Kane energy is 1 eV or more lies 1.09 eV higher.", "Some polarisation reaches 1 per μm at 1.39 eV, and at 1.55 eV all of them do, a spread of 0.16 eV. By axis, it is first reached at 1.39 eV across c and 1.55 eV along c.", "Up to 8 eV, the mean ε₂, smoothed by 0.1 eV, has peaks of 18 at 3.1 eV and 5.1 at 6.4 eV.", "Light of 589 nm lies above the direct gap, so the index there is the real part of a complex one, which we haven't tested and which can change fast with the wavelength. The mean index rises by 0.5662 from 656 to 486 nm, for an Abbe number of 5.4, which doesn't count, since the crystal absorbs at or near those wavelengths.", "Sunlight (AM1.5G) offers 33.1 mA/cm² above the band gap of 1.39 eV, of which a film 500 nm thick on a mirror, with no reflection at its front, absorbs 32.4. With only the radiative loss of a perfect absorber with that gap, a film's efficiency would be 32.7%.", "Spin–orbit coupling, which is left out, narrows the least direct gap by 0.10 eV, and may move the onsets by as much."]}, "run_times": {"this_property": ["HSE06 single point with band energies (8 atoms, 75 k-points, bands at 3 k-points): 29 s on 16 vCPUs (Intel Xeon).", "r²SCAN single point with independent-particle optics (8 atoms, 147 k-points, 97 bands, k·p interpolation between the k-points): 50 s on 4 vCPUs (Intel Xeon).", "r²SCAN single point with independent-particle optics (8 atoms, 147 k-points, 1 k-point for the optics, 13 empty bands): 20 s on 4 vCPUs (Intel Xeon).", "Together these used 12 vCPU-minutes."]}}